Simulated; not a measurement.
{"material": "amorphous W₆₂Zr₂₁N₁₇", "nominal_atomic_percent": {"N": 17.0, "W": 62.0, "Zr": 21.0}, "how_its_cells_were_made": "The learned potential PET-MAD-S 1.6 cooled 6 melts of about 100 atoms (starting temperature 4400 to 4500 K) at 97 to 300 K/ps, with its pressure corrected to DFT's, to 45% of their starting temperature, and then to 300 K in a few ps. VASP, in r²SCAN at one k-point, without spin, then relaxed each glass's atoms and volume at 0 K. Springs keep nitrogen atoms from pairing while a cell is hot, so a real melt might lose that nitrogen as gas. So fast a quench leaves more disorder than a real glass has, and the composition may really crystallise or unmix.", "cell": "Number 5 of 6. One cell's values scatter about the glass's.", "atoms_in_the_cell": {"N": 18, "W": 63, "Zr": 21}, "structure": {"method": "A learned potential's quench, relaxed in r²SCAN by VASP.", "cubic_cell_side_angstrom": 11.747, "positions_angstrom": {"N": [[9.77, 9.17, 2.17], [4.25, 11.2, 10.06], [4.82, 1.2, 7.4], [1.73, 8.11, 3.41], [10.24, 5.49, 3.94], [7.32, 8.52, 3.24], [8.52, 0.51, 1.25], [3.38, 5.92, 10.27], [4.6, 8.83, 8.5], [2.84, 9.47, 0.64], [4.94, 8.05, 4.52], [5.0, 1.38, 0.61], [4.84, 3.82, 10.49], [2.75, 1.83, 10.49], [4.27, 11.42, 4.41], [5.6, 9.89, 1.13], [6.84, 11.1, 6.2], [7.01, 11.63, 3.45]], "W": [[10.51, 1.27, 6.5], [6.58, 7.88, 9.08], [7.73, 4.18, 1.14], [0.78, 11.21, 6.93], [1.16, 3.63, 3.35], [3.61, 3.43, 4.27], [1.59, 4.45, 6.08], [8.59, 11.65, 4.78], [10.72, 4.01, 5.56], [4.32, 5.22, 6.87], [1.98, 6.95, 6.79], [8.27, 2.71, 5.72], [2.95, 9.54, 7.07], [11.32, 7.08, 10.08], [10.26, 4.09, 2.42], [0.58, 4.04, 0.76], [10.91, 9.9, 9.59], [7.91, 1.84, 2.86], [0.02, 11.39, 11.64], [6.95, 1.49, 0.33], [2.74, 0.88, 3.46], [11.32, 4.13, 9.92], [4.65, 5.38, 0.11], [3.18, 7.53, 9.1], [10.16, 10.15, 6.91], [7.72, 8.93, 6.7], [10.54, 0.79, 9.16], [0.53, 1.36, 1.93], [8.16, 0.44, 7.29], [3.29, 0.2, 6.23], [10.73, 8.85, 0.54], [9.43, 7.75, 8.27], [0.7, 8.73, 5.11], [1.2, 1.8, 5.32], [1.59, 8.84, 10.94], [8.71, 8.26, 10.86], [8.76, 5.53, 9.77], [3.53, 2.75, 6.95], [11.17, 5.54, 7.77], [6.37, 2.73, 7.64], [6.84, 7.01, 4.64], [5.94, 4.04, 5.22], [6.95, 3.65, 10.28], [5.02, 7.76, 6.69], [10.25, 5.73, 0.21], [9.31, 3.18, 8.34], [5.84, 5.13, 2.72], [9.11, 11.19, 11.24], [3.02, 5.08, 2.01], [0.48, 8.48, 8.0], [0.53, 2.75, 7.85], [6.93, 6.5, 11.62], [0.87, 1.94, 10.8], [7.74, 1.17, 9.67], [8.29, 4.8, 4.05], [5.32, 5.57, 9.24], [11.63, 11.26, 4.52], [10.41, 1.92, 3.87], [5.45, 2.68, 2.42], [8.18, 10.19, 9.08], [1.68, 6.2, 11.44], [10.15, 11.38, 2.19], [2.64, 7.7, 1.63]], "Zr": [[7.69, 5.62, 7.14], [2.91, 11.57, 0.24], [9.83, 2.26, 0.2], [6.19, 9.85, 4.61], [2.76, 3.98, 9.44], [1.12, 10.01, 2.23], [5.43, 10.81, 8.06], [8.64, 7.04, 2.22], [5.15, 11.63, 2.35], [3.27, 9.49, 4.41], [2.08, 11.2, 9.33], [3.41, 6.42, 4.39], [5.8, 1.11, 5.2], [7.68, 10.04, 1.67], [10.23, 6.93, 5.59], [5.43, 7.96, 2.12], [4.78, 1.57, 9.94], [3.14, 2.65, 0.91], [0.23, 6.5, 2.9], [4.76, 9.35, 10.96], [9.44, 9.16, 4.21]]}}, "density": {"method": "The volume that VASP's r²SCAN gave after the learned potential's quench.", "known_error": "Against 31 measured amorphous metals it was 3% high on average, and its root-mean-square error in a change was 9%.", "g_per_cm3": 14.1}, "resistivity": {"method": "Calculated by the Kubo–Greenwood formula, in r²SCAN without spin, by our plane-wave PAW DFT code, at 500 eV on a shifted 3×3×3 mesh. The formula's delta function is broadened to a half-width of 0.1 eV at 1/e of its height. The conductivity is averaged over the axes. The structure is VASP's relaxed one, with no thermal motion, so the temperature enters only by the Fermi function. Spin–orbit coupling, localisation beyond the cell, and a real sample's impurities, voids and surfaces are left out.", "known_error": "It narrowly missed our bar on 93 measured amorphous metals with under 40% of Mn, Fe and Co. It was about 10% low on average, and the root-mean-square error of the logarithm was 26% (32% among films), against 53% for one constant. By a split made afterwards, the 71 that are based on transition metals give 21% against 28%, with 83% of clearly different pairs in the right order, where our bar is 85%. All ten that measure over 300 µΩ cm came out at 0.4 to 0.7 of that. Only one of the 93 held nitrogen, and none was a boride or phosphide of an early transition metal.", "cautions": ["Some of these results are doubtful; see the notes after them."], "at_300_k_microohm_cm": 197.0, "at_other_broadenings_microohm_cm": {"0.05 eV": 208.0, "0.2 eV": 175.0, "0.4 eV": 163.0}, "notes_on_the_results": {"cautions": ["In this cell, the program found no broadening at which the conductivity is level at 300 K.", "Among the checked alloys that were calculated at 100 to 200 µΩ cm, one constant did as well as this method (22%), so a small difference from another such alloy may not be real."]}}, "density_of_states": {"method": "Our sums over the same levels, in r²SCAN without spin, by our plane-wave PAW DFT code, each broadened by exp(−x²/s²) with s = 0.15 eV, and counting both spins.", "known_error": "It wasn't checked against measurements. A measured Sommerfeld coefficient is larger than the bare one, by the electrons' coupling to vibrations and spins.", "at_the_fermi_level_per_ev_and_atom": 0.56}, "run_times": ["r²SCAN ground state and Kubo–Greenwood sums in our DFT code (102 atoms): 301 s on 16 vCPUs (AMD EPYC)."]}